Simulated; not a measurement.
{"formula": "La4CuSn8", "space_group": "Pmm2", "property": "Mössbauer parameters", "of": {"nucleus": "119Sn"}, "method": {"name": "r²SCAN", "program": "dft", "known_error": "In our tests its isomer shifts missed 27 measured ones by 0.12 mm/s on average, and its splittings were typically a quarter off, and too large for tin(II)."}, "notes": ["The parameters are for atoms at rest. Velocities are for the γ ray of 23.87 keV. The splitting has the sign of eQVzz, for the excited level's tabulated quadrupole moment Q of −132 mb (Stone, IAEA, INDC(NDS)-0833, 2021). A site's number counts its element's sites in the structure's order.", "The isomer shift is against CaSnO₃ or SnO₂, from the density at the nucleus by a straight line that is fitted to the measured shifts of 27 sites. How well it ranks similar crystals hasn't been tested.", "Spin–orbit coupling is left out, which can move the gradients at and beside Sn. In our tests it moved some heavy elements' by next to nothing, and Bi's in Bi₂Se₃ by over half."], "values": {"sites": {"Sn1": {"isomer_shift_mm_per_s": 2.23, "quadrupole_splitting_mm_per_s": 1.97, "Vzz_1e21_V_per_m2": -23.7, "asymmetry": 0.09, "Vzz_axis": "along c"}, "Sn2": {"isomer_shift_mm_per_s": 1.84, "quadrupole_splitting_mm_per_s": 0.81, "Vzz_1e21_V_per_m2": -9.7, "asymmetry": 0.24, "Vzz_axis": "along b"}, "Sn3": {"isomer_shift_mm_per_s": 2.19, "quadrupole_splitting_mm_per_s": 1.44, "Vzz_1e21_V_per_m2": -16.0, "asymmetry": 0.71, "Vzz_axis": "along b"}, "Sn4": {"isomer_shift_mm_per_s": 2.13, "quadrupole_splitting_mm_per_s": 2.04, "Vzz_1e21_V_per_m2": -23.7, "asymmetry": 0.46, "Vzz_axis": "along c"}, "Sn5": {"isomer_shift_mm_per_s": 2.23, "quadrupole_splitting_mm_per_s": 1.61, "Vzz_1e21_V_per_m2": -18.9, "asymmetry": 0.39, "Vzz_axis": "along b"}, "Sn6": {"isomer_shift_mm_per_s": 2.09, "quadrupole_splitting_mm_per_s": 2.11, "Vzz_1e21_V_per_m2": -23.5, "asymmetry": 0.73, "Vzz_axis": "along c"}, "Sn7": {"isomer_shift_mm_per_s": 2.13, "quadrupole_splitting_mm_per_s": 1.27, "Vzz_1e21_V_per_m2": -14.6, "asymmetry": 0.59, "Vzz_axis": "along b"}, "Sn8": {"isomer_shift_mm_per_s": 2.23, "quadrupole_splitting_mm_per_s": 2.05, "Vzz_1e21_V_per_m2": -24.7, "asymmetry": 0.08, "Vzz_axis": "along c"}}, "mean_isomer_shift_mm_per_s": 2.13}, "structure": {"cell": {"a": 4.447, "b": 4.544, "c": 18.325}, "sites": [["La", "1a", 0, 0, 0], ["La", "1b", 0, 0.5, 0.4953], ["La", "1c", 0.5, 0, 0.209], ["La", "1d", 0.5, 0.5, 0.7063], ["Cu", "1a", 0, 0, 0.7827], ["Sn", "1a", 0, 0, 0.3558], ["Sn", "1a", 0, 0, 0.6435], ["Sn", "1b", 0, 0.5, 0.1584], ["Sn", "1b", 0, 0.5, 0.8605], ["Sn", "1c", 0.5, 0, 0.5436], ["Sn", "1c", 0.5, 0, 0.8598], ["Sn", "1d", 0.5, 0.5, 0.0562], ["Sn", "1d", 0.5, 0.5, 0.3487]], "relaxed_in": "r²SCAN", "starting_structure": "a calculated one from the Alexandria database"}, "ground_state": {"method": "r²SCAN", "program": "dft", "energy_above_hull_meV_per_atom": 15, "magnetic_order": "none"}, "notes_on_the_results": {"notes": ["By Löwdin's projections, Sn1's valence shell holds 1.48 s and 2.62 p electrons, of which the p orbital along the axis of Vzz holds 1.08 electrons, and the two across it 0.77 each on average; Sn4's valence shell holds 1.47 s and 2.81 p electrons, of which the p orbital along the axis of Vzz holds 1.15 electrons, and the two across it 0.83 each on average; Sn8's valence shell holds 1.48 s and 2.63 p electrons, of which the p orbital along the axis of Vzz holds 1.09 electrons, and the two across it 0.77 each on average. These counts move charge from anions to cations, so they compare only between sites with like neighbours, and to about 0.03 electron. In our tests such counts followed large changes of a gradient, but not always those of about 10%. In a few test crystals an s electron was worth about +3.6 mm/s of shift, and a p electron −0.4."]}, "run_times": {"this_property": ["r²SCAN single point with electric field gradients, 2 runs (13 atoms): 22 s (252 k-points) and 40 s (504 k-points) on 16 vCPUs (AMD EPYC).", "r²SCAN single point (13 atoms, 252 k-points): 32 s on 16 vCPUs (AMD EPYC).", "Together these used 25 vCPU-minutes."]}}